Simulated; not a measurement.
{"formula": "Nb3Sn", "space_group": "Pm-3n", "property": "sound speeds, the Debye temperature, and rough estimates of the thermal conductivity", "method": {"name": "Christoffel's equation for sound, starting from the crystal as relaxed in r²SCAN+D3", "program": "dft", "in_general": "The elastic constants, from strained cells in the ground state's own method, give the speeds and the Debye temperature. Cahill's model gives the conductivity of a glass, and Slack's formula a rough one for the crystal, with no scattering calculated and the anharmonicity guessed from Poisson's ratio. In our test on 51 measured crystals, with r²SCAN's elastic constants, Slack's was typically off by a factor of 2.6, either way. The ground state's own program gives the stresses. Our own scripts fit the elastic constants to them, and apply the published formulas."}, "caution": "Some of these results are doubtful; see the notes after them.", "values": {"longitudinal_sound_speed_of_a_polycrystal_in_km/s": null, "shear_sound_speed_of_a_polycrystal_in_km/s": null, "Debye_mean_of_the_sound_speeds_in_km/s": null, "highest_sound_speed_in_any_direction_in_km/s": null, "lowest_sound_speed_in_any_direction_in_km/s": null, "acoustic_impedance_of_a_polycrystal_in_MRayl": null, "Debye_temperature_from_the_elastic_constants_in_K": null, "least_lattice_thermal_conductivity_at_300_K_by_Cahill's_model_in_W/(m_K)": null, "lattice_thermal_conductivity_at_300_K_by_Slack's_formula_in_W/(m_K)": null}, "structure": {"cell": {"a": 5.276}, "sites": [["Nb", "6c", 0.25, 0, 0.5], ["Sn", "2a", 0, 0, 0]], "relaxed_in": "r²SCAN+D3", "starting_structure": "a measured one from the Crystallography Open Database"}, "notes_on_the_results": {"notes": ["Sound, from the elastic constants by the DFT code's r²SCAN+D3: not settled. A strained cell lies 1.3 meV per atom lower than it would if its stress were linear in the strain, so the stresses give no reliable elastic constants. That can happen where a strain lets an open shell's orbitals or spins settle into another state, or where the crystal is near an instability."]}, "run_times": {"this_calculation": ["r²SCAN+D3 relaxation in a fixed cell for the elastic constants, 5 runs (8 atoms, 13×13×13 k-mesh, spin-polarised): from 30 s (1 step) to 6.4 min (6 steps) on 16 vCPUs, summing to 21 min."]}}